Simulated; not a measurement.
{"formula": "SrAl", "space_group": "Cmcm", "property": "relaxed structure and formation energy", "method": {"name": "r²SCAN", "program": "dft", "known_error": "On alloys and other crystals with few anions or none in our tests, it missed measured formation enthalpies by 0.05 eV per atom and volumes by 1.5% on average. Its competing phases and elements may have used any of our builds. Put on one zero, their energies agreed within 0.13 meV per atom in nine of ten, but about one magnetic run in fifty ended in another state."}, "notes": ["A learned potential took the relaxation's first steps, and DFT finished it. No distortion of lower symmetry was looked for, except any that an order of spins or orbitals brings, so the crystal may be unstable against one.", "The hull is built from a list of measured and predicted phases of these elements, in the same method. Most of those were relaxed by a learned potential and then loosely by DFT, which in a few left the potential's cell as it was.", "The states at the Fermi level are averaged over about 0.1 eV.", "The formation energy is relative to fcc Sr (ferromagnetic in r²SCAN, unlike the real metal; the moments lower that metal by about 8 meV per Sr atom) and fcc Al."], "structure": {"cell": {"a": 4.937, "b": 12.071, "c": 4.553}, "sites": [["Sr", "4c", 0, 0.142, 0.25], ["Al", "4c", 0, 0.4436, 0.25]], "relaxed_in": "r²SCAN", "before_relaxation": {"source": "a calculated one from the Alexandria database", "space_group": "Cmcm", "cell": {"a": 4.883, "b": 12.077, "c": 4.562}, "sites": [["Sr", "4c", 0, 0.1433, 0.25], ["Al", "4c", 0, 0.4426, 0.25]]}}, "values": {"formation_energy_eV_per_atom": -0.215, "energy_above_hull_meV_per_atom": 43, "cohesive_energy_eV_per_atom": 2.91, "band_gap_eV": 0.0, "states_at_fermi_level_per_eV_per_atom": 0.77, "unenhanced_sommerfeld_coefficient_mJ_per_K2_per_mol_of_atoms": 1.82, "density_g_per_cm3": 2.81, "volume_Å3_per_atom": 33.92, "magnetic_order": "none", "dimensions_of_bonding": 3, "is_polar": false, "nearest_neighbours_Å": {"Al–Al": 2.65, "Sr–Al": 3.44}, "neighbours": {"Sr": "7 Al (2 at 3.44, 4 at 3.51 and 1 at 3.64 Å) and 6 Sr (2 at 4.12 and 4 at 4.25 Å)", "Al": "2 Al at 2.65 Å (118° apart) and 7 Sr (2 at 3.44, 4 at 3.51 and 1 at 3.64 Å)"}, "lowest_mixture_of_other_formulas": [{"formula": "Sr8Al7", "space_group": "P2_13", "share_of_atoms": 0.625, "formation_energy_eV_per_atom": -0.244, "structure_is_from": "the Materials Project"}, {"formula": "Sr4Al5", "space_group": "P6_3/mmc", "share_of_atoms": 0.375, "formation_energy_eV_per_atom": -0.282, "structure_is_by_analogy": true}], "energy_above_that_mixture_meV_per_atom": 43}, "measured": ["Measured on SrAl (phase not stated): density 2.782 g/cm³ (X-ray density)."], "notes_on_the_results": {"notes": ["Another structure of this formula, one built by analogy with a form of EuAl, in space group Pmmn, lies 28 meV per atom below the crystal. That structure has a formation energy of −0.244 eV per atom and 30.3 Å³ per atom, and is listed with 20 atoms in its primitive cell. On its own mesh of k-points, that structure's gap is zero in r²SCAN.", "No lower state came from starting with parallel or opposed spins."]}, "run_times": {"relaxation_and_ground_state": ["The learned potential PET-MAD, first guess at the structure, which DFT may not use (4 atoms): 9 s on 4 vCPUs (AMD EPYC).", "r²SCAN single point, 9 runs: from 5 s (4 atoms, 240 k-points, light settings) to 20 s (8 atoms, 128 k-points, spin-polarised, light settings) on 4 vCPUs (Intel Xeon), summing to 1.8 min.", "r²SCAN single point (8 atoms, 128 k-points, spin-polarised, light settings): 11 s on 16 vCPUs (Intel Xeon).", "r²SCAN relaxation (4 atoms, 256 k-points, 7 steps): 13 s on 4 vCPUs (Intel Xeon).", "r²SCAN relaxation (4 atoms, 1,600 k-points, 6 steps): 17 s on 16 vCPUs (Intel Xeon).", "r²SCAN single point with band energies (4 atoms, 336 k-points, bands at 268 k-points): 12 s on 4 vCPUs (Intel Xeon).", "Together these used 17 vCPU-minutes."]}}